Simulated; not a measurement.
{"formula": "Cs2DyTmSe4", "space_group": "P2/m", "property": "band gap", "method": {"name": "HSE06, without phonons or spin–orbit coupling", "program": "our DFT code", "known_error": "In our tests on six semiconductors with 4f electrons in the core, HSE06's gap was narrower than the measured one, mostly an edge of absorption, by 0.35 eV on average and by up to 0.6."}, "notes": ["Real 4f levels can lie within the gap, and absorb light below it.", "The remaining notes are on the crystal's structure and ground state.", "Dy and Tm are calculated as trivalent, with their 4f electrons held in the core, so those moments and levels are left out. Their PAW files are pslibrary's, regenerated with an added f projector that was set by agreement with VASP.", "Tm's empty 4f level may really lie below the conduction band, and narrow the gap."], "values": {"band_gap_eV": 2.56, "gap_type": "direct", "valence_top_at": "Γ", "conduction_bottom_at": "Γ", "least_direct_gap_eV": 2.56}, "structure": {"cell": {"a": 7.231, "b": 4.175, "c": 8.647, "beta": 106.18}, "sites": [["Cs", "1a", 0, 0, 0], ["Cs", "1e", 0.5, 0.5, 0], ["Dy", "1f", 0, 0.5, 0.5], ["Tm", "1g", 0.5, 0, 0.5], ["Se", "2m", 0.2316, 0, 0.686], ["Se", "2n", 0.2746, 0.5, 0.3152]], "relaxed_in": "r²SCAN+rVV10", "starting_structure": "a calculated one from the Alexandria database"}, "ground_state": {"method": "r²SCAN+rVV10", "program": "our DFT code", "energy_above_hull_meV_per_atom": 2, "band_gap_eV": 2.09, "magnetic_order_without_4f_moments": "none"}, "run_times": {"this_property": ["Our DFT code, HSE06 single point with band energies (8 atoms, 48 k-points, bands at 4 k-points): 4.0 min on 16 vCPUs (Intel Xeon)."]}}